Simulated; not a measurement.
{"formula": "ZnO", "space_group": "P6_3mc", "property": "a dopant's or impurity's charge states, levels and formation energy", "of": {"defect": "interstitial Na"}, "series": ["Guests between the atoms in ZnO (P6_3mc)", "Na between the atoms in different crystals"], "results": {"r²SCAN": {"method": {"name": "r²SCAN supercell at one k-point, searched from several starting structures in PBEsol, corrected for its size, and set against HSE06's band edges, with the energies of the states that are stable or nearly so from a larger supercell of 140 atoms", "program": "VASP 6.6.1 for the supercells and the alignment of the band edges, and our DFT code for the host's permittivities, gap in HSE06 and competing phases, with our own scripts for the search, the relaxations and the size correction", "known_error": "As it's run here, against 10 measured levels of interstitials (all in Si or Ge), this method was 0.08 eV off on average, or 7% of the gap (18% at worst), where guessing mid-gap is 27% off. Any that it didn't find in the gap (2) count as at its edge. That passed our mark. The tests of the method as it's run here weren't blind: the calculation, and our rules for which values count, were refined after results on those cases had been seen, though nothing was fitted to them. Formation energies were checked only for 8 interstitial 3d metals in Si, and were 0.43 eV (16%) from measured ones on average, and mostly too low.", "formation_energies": "They are VASP's, all shifted by under 0.01 eV, which is our DFT code's difference from it on single points at a charge of +1, each with its own elements. That is because VASP's PAW files here are lighter."}, "values": {"host_band_gap_in_HSE06_eV": 2.54, "stable_charges": [1, 0], "transition_levels": [{"charges": "+1/0", "rests_on": "a hydrogen-like model with r²SCAN's band mass", "above_valence_band_eV": 2.51, "below_conduction_band_eV": 0.03, "kind": "shallow donor"}], "formation_energy_with_fermi_level_at_valence_band_top_eV": {"+1": -0.76, "0": 1.75}, "formation_energy_with_fermi_level_in_mid_gap_eV": 0.51, "growth_for_these_energies": {"favours_the_defect": "most", "chemical_potentials_from_elements_at_0_K_eV": {"Na": -0.66}, "in_equilibrium_with": ["solid NaZn₁₃ from the Materials Project", "solid Na₂Zn₂O₃ from the Materials Project"]}}, "bader_charges": {"method": "Bader's partition of r²SCAN's density in our DFT code, on VASP's structures and spins, in units of e. They are usually much smaller than formal charges.", "by_the_cell's_charge": {"+1": {"guest": 0.82, "nearest_neighbours": [{"element": "Zn", "count": 3, "mean_charge": 1.26, "in_the_perfect_crystal": 1.29}, {"element": "O", "count": 6, "mean_charge": -1.3, "in_the_perfect_crystal": -1.29}]}}}, "second_code": {"method": "Our DFT code repeated the stable states in r²SCAN as single points on VASP's structures and spins, with its own PAW files and its own energies of the elements. It then searched each for a lower electronic state, with the spin free and the atoms held. The structures, the band edges, any change in a larger supercell and any hydrogen-like estimate are taken from the first calculation, so those aren't checked.", "formation_energy_from_the_elements_in_mid_gap": {"VASP_eV": -0.14, "dft_eV": -0.14, "difference_as_percent": -2.1}, "search_by_charge": {"+1": "It found no state more than 0.05 eV lower."}}}, "HSE06": {"method": {"name": "HSE06 supercell at one k-point, with the atoms relaxed from where r²SCAN left them after a search in PBEsol, and corrected for its size, with r²SCAN's changes of energy in a larger supercell of 140 atoms", "program": "Our DFT code, after the semilocal runs in VASP 6.6.1, with our own scripts for the search, the relaxations and the size correction", "known_error": "As it's run here, against 9 measured levels of interstitials (all in Si or Ge), this method was 0.13 eV off on average, or 12% of the gap (28% at worst), where guessing mid-gap is 26% off. Any that it didn't find in the gap (2) count as at its edge. That missed our pass mark, since it lacked over a fifth of the levels. It gave no value for 1 more. The tests of the method as it's run here weren't blind: the calculation, and our rules for which values count, were refined after results on those cases had been seen, though nothing was fitted to them."}, "values": {"host_band_gap_eV": 2.54, "stable_charges": [1, 0], "transition_levels": [{"charges": "+1/0", "rests_on": "a hydrogen-like model with r²SCAN's band mass", "above_valence_band_eV": 2.51, "below_conduction_band_eV": 0.03, "kind": "shallow donor"}]}}, "DD-RSH-CAM": {"method": {"name": "DD-RSH-CAM supercell at one k-point, with the atoms relaxed from where r²SCAN left them after a search in PBEsol, and corrected for its size, with r²SCAN's changes of energy in a larger supercell of 140 atoms", "program": "Our DFT code, after the semilocal runs in VASP 6.6.1, with our own scripts for the search, the relaxations and the size correction", "known_error": "As it's run here, against 9 measured levels of interstitials (all in Si or Ge), this method was 0.23 eV off on average, or 20% of the gap (54% at worst), and mostly too high, where guessing mid-gap is 26% off. Any that it didn't find in the gap (2) count as at its edge. That missed our pass mark, since it lacked over a fifth of the levels. It gave no value for 1 more. The tests of the method as it's run here weren't blind: the calculation, and our rules for which values count, were refined after results on those cases had been seen, though nothing was fitted to them."}, "values": {"host_band_gap_eV": 3.94, "stable_charges": [1, 0], "transition_levels": [{"charges": "+1/0", "rests_on": "a hydrogen-like model with r²SCAN's band mass", "above_valence_band_eV": 3.91, "below_conduction_band_eV": 0.03, "kind": "shallow donor"}]}}}, "agreement": "The functionals r²SCAN, HSE06 and DD-RSH-CAM agree that this defect can turn positive (a donor level), and that it is stable at a charge of +1 and 0. A level counts here however deep it is, and needn't dope the crystal. The one level that can be compared is (+1/0): r²SCAN, HSE06 and DD-RSH-CAM make it shallow by the same hydrogen-like model, and differ by under 1% of the gap. These results aren't independent: the hybrids start from r²SCAN's structures and spins, or from each other's, and try no other charge, and r²SCAN takes HSE06's band edges.", "formation_energy_from_the_elements_in_mid_gap": {"about": "The guest comes from its element at 0 K, and any atom that it replaces returns to its own, so no compound limits their chemical potentials. The Fermi level is in the middle of HSE06's gap, and each method has its own lowest charge there. The elements have r²SCAN's structures and magnetic orders in each method, but for weak moments and moves worth under 0.05 eV, and any change that r²SCAN found in a larger supercell is added in each. Unless it's noted otherwise, the r²SCAN and rev-vdW-DF2 values are VASP's, shifted by our DFT code's difference from it on single points in r²SCAN. The HSE06 value comes from the same code and supercells as its levels, with no dispersion forces. The rev-vdW-DF2 value comes from single points in VASP on r²SCAN's structures and spins, at each charge within 0.5 eV of the lowest in r²SCAN. HSE06's and rev-vdW-DF2's formation energies haven't been checked against measurements.", "r²SCAN": {"program": "VASP, shifted towards our DFT code", "charge": 1, "energy_eV": -0.14}, "HSE06": {"program": "our DFT code", "charge": 1, "energy_eV": 0.18, "by_charge_with_fermi_level_at_valence_band_top_eV": {"+1": -1.1}}, "rev-vdW-DF2": {"program": "VASP, shifted towards our DFT code", "charge": 1, "energy_eV": 0.04}, "agreement": {"on_the_sign": "they disagree", "spread_eV": 0.32, "spread_as_percent_of_the_mean_size": 267}}, "explaining_quantities": {"about": "These are for the first supercell, and the charges that came out stable, except those whose energy is only an estimate. Each functional relaxes from the last one's structure, and stops once it's predicted to gain under 8 meV more (16 in r²SCAN, after its first step), so distances may be a few hundredths of an Å off its own minimum, or still the last one's. One k-point can split bonds that should be equal, by as much as 6% for a soft centre in a narrow gap, and so a splitting of that size doesn't show a real distortion. A guest's move off its site may be false too. Orbitals are Kohn–Sham ones at the supercell's one k-point, which misses the band edges, and count from that functional's own valence-band top with no correction for the cell's charge, so they aren't transition levels. The nearest atoms needn't all be bonded.", "host_band_edges_on_r²SCAN's_structure_with_the_mean_potentials_aligned": {"r²SCAN": {"valence_band_top_eV": 0.0, "conduction_band_bottom_eV": 1.23}, "HSE06": {"valence_band_top_eV": -0.91, "conduction_band_bottom_eV": 1.63}}, "host_static_permittivity_in_r²SCAN_principal_values": [8.8, 8.8, 9.7], "r²SCAN": {"moments_and_shares": "within VASP's atomic spheres", "by_charge": {"+1": {"no_atom_moved_in_this_functional": true, "nearest_atoms_Å": {"O": [2.13, 2.13, 2.13, 2.34, 2.35, 2.35], "Zn": [2.34, 2.35, 2.35, 2.62, 2.62, 2.63]}, "largest_move_of_a_host_atom_Å": 0.27, "the_cell's_moment_μB": 0, "highest_filled_orbital": {"eV": -0.16, "percent_on_the_guest": 0}, "lowest_empty_orbital": {"eV": 2.06, "percent_on_the_guest": 0}}}}, "HSE06": {"moments_and_shares": "Hirshfeld's and Voronoi's, in our DFT code", "by_charge": {"+1": {"nearest_atoms_Å": {"O": [2.14, 2.14, 2.14, 2.36, 2.36, 2.36], "Zn": [2.32, 2.32, 2.32, 2.63, 2.63, 2.63]}, "largest_move_of_a_host_atom_Å": 0.24, "the_cell's_moment_μB": 0, "highest_filled_orbital": {"eV": -0.18, "percent_on_the_guest": 0}, "lowest_empty_orbital": {"eV": 3.35, "percent_on_the_guest": 1}}}}, "DD-RSH-CAM": {"moments_and_shares": "Hirshfeld's and Voronoi's, in our DFT code", "by_charge": {"+1": {"nearest_atoms_Å": {"O": [2.13, 2.13, 2.13, 2.35, 2.36, 2.36], "Zn": [2.32, 2.32, 2.32, 2.62, 2.62, 2.62]}, "largest_move_of_a_host_atom_Å": 0.24, "the_cell's_moment_μB": 0, "highest_filled_orbital": {"eV": -0.2, "percent_on_the_guest": 0}, "lowest_empty_orbital": {"eV": 4.75, "percent_on_the_guest": 1}}}}}, "structure": {"host": {"relaxed_in": "r²SCAN", "relaxed_by": "our DFT code", "cell": {"a": 3.235, "c": 5.212}, "sites": [["Zn", "2b", "1/3", "2/3", 0], ["O", "2b", "1/3", "2/3", 0.3796]], "starting_structure": "a measured one from the Crystallography Open Database"}, "defect_in_r²SCAN": {"supercell_vectors_Å": [[9.706, 0.0, 0.0], [4.853, 8.406, 0.0], [0.0, 0.0, 10.423]], "the_16_nearest_atoms_from_the_guest_by_charge_Å": {"+1": [["O", 0.0, 1.86, 1.02], ["O", -1.61, -0.94, 1.02], ["O", 1.61, -0.93, 1.02], ["O", -1.56, 0.9, -1.49], ["Zn", -1.81, -1.05, -1.05], ["Zn", 0.0, 2.1, -1.05], ["Zn", 1.82, -1.05, -1.05], ["O", 1.57, 0.9, -1.49], ["O", 0.0, -1.81, -1.49], ["Zn", 1.68, 0.97, 1.76], ["Zn", -1.69, 0.97, 1.76], ["Zn", 0.0, -1.95, 1.76], ["Zn", -3.22, 1.86, -0.93], ["Zn", 3.23, 1.86, -0.93], ["Zn", 0.0, -3.73, -0.93], ["O", 3.24, 1.87, 1.04]]}}}, "notes": {"on all the methods": ["Charges from +1 to −1 were calculated, in a supercell of 72 atoms whose images lie 9.7 Å apart. There, at one mean-value k-point, away from Γ, VASP relaxed 18 defect structures with PBEsol, and then, with r²SCAN, the best at each charge that the defect held. A relaxation stops, often at its first step in the second functional, once it is predicted to gain under 4 meV more in the first or 8 meV in the second (16 after its first step), and that gain is counted. One that runs out of steps may have up to 50 meV left. The size correction (after Kumagai and Oba) uses a static permittivity of 8.8 to 9.7 by axis. Of the structures in PBEsol, 12 began from random places, at a charge of +1. Where PBEsol left other forms near the best there, the lowest few were relaxed in r²SCAN too. That stage found no clearly lower state that is counted.", "Only its likeliest places and some random ones were calculated, so a lower one may have been missed.", "A guest that takes a host atom's site, and leaves that atom between the others, can count as this defect too, but the search often misses such forms. The values aren't compared with those of the two as separate defects, which may cost less.", "Only the nearest neighbours are listed, so longer bonds may be left out.", "Every value leaves out spin–orbit coupling, which in r²SCAN narrows the host's gap by 0.02 eV (2%).", "The host was relaxed with its symmetry kept. On a coarser k-mesh that both codes took, VASP's gap with the supercell's PAW files differs from our DFT code's in HSE06 by −0.058 eV (−2.3%), and in DD-RSH-CAM by −0.083 eV (−2.1%). The conduction-band bottom is set by our DFT code's gap, so depths below it from VASP's cells would change by as much against VASP's own.", "DD-RSH-CAM's share of exact exchange comes from the electronic permittivity in r²SCAN, and wasn't made self-consistent. Fitted to the screening in the random-phase approximation on r²SCAN's bands, its inverse range is 1.40 Å⁻¹.", "The search can still miss a lower structure. In 91 settled defects of a random sample, twelve further random starting structures at each charge that they held lowered the least energy at some Fermi level by over 0.1 eV in 11, in r²SCAN's first supercell. The median of those falls was 0.4 eV (17% of the gap), and the largest 1.9 eV. Counting unstable charges too, 27 of 424 states fell by over 0.1 eV. This record's values include no such further random structures.", "To scale any error here, 0.1 eV is 3.9% of this crystal's gap in HSE06. The tests and other runs of ours that the methods' notes cite mostly used earlier builds of the programs."], "on r²SCAN": ["Aligned by the mean electrostatic potential, HSE06's valence-band top lies 0.92 eV below r²SCAN's, and its conduction-band bottom 0.40 eV above r²SCAN's, whose gap is 1.23 eV with the supercell's settings. Unless it is said below, a deep level stays put while those edges move, so its depth changes by that edge's shift.", "With r²SCAN, VASP also relaxed the states that are stable or nearly so in a larger supercell, of 140 atoms whose images lie 12.4 Å apart, and corrected them likewise. That changed their energies by −0.10 eV at +1. The results include those changes, while the structures are the first cell's. Any other charge takes the change of the nearest one that was repeated. Counting from the valence-band top, the first cell alone gave (+1/0) shallow, about 0.034 eV from the conduction-band bottom by a hydrogen-like model.", "The level (+1/0) is shallow: no deeper state of its electron was found by a search that began in PBEsol, and a hydrogen-like model with a calculated band mass of 0.2 free-electron masses binds it by roughly 0.034 eV.", "At a charge of +1, it has 6 O at 2.13 to 2.35 Å and 3 Zn at 2.35 Å.", "From its element at 0 K, whatever else that would form, it costs 0.66 eV less.", "O₂ is taken as no richer than at 1000 K and 1 bar, and all else is at 0 K. With the Fermi level less than 0.76 eV above the valence-band top its energy is below zero, so it would form until it had pushed the Fermi level back.", "HSE06 often makes so wide a gap too narrow, by a few tenths of an eV or, in the widest, by over 2 eV, so levels may lie further from one edge or both than is given, and one just inside the true gap may be missed. The edges' error also passes into the formation energies of charged states, and of those with a shallow or localised carrier.", "The chemical potentials rest on energies at 0 K in r²SCAN, by our DFT code, of the elements, the host and any competing phases, each relaxed within its symmetry and searched for lower magnetic states in small cells. Those phases were picked from lists of known and predicted crystals by earlier calculations and learned potentials' estimates, so one may have been missed. Unmeasured cells that seem to be only the host with a little of the guest weren't counted."], "on HSE06": ["Our DFT code then relaxed the perfect cell and two of the defect's structures in HSE06, on the same lattice. The perfect cell's atoms hardly moved. The valence-band top and the gap of 2.54 eV are HSE06's by our DFT code for the crystal's own cell, whose atoms were relaxed likewise, but on a k-mesh and with its symmetry kept. That hardly changed the gap.", "At each structure's end our DFT code searched for a lower electronic state, with the net spin free. The atoms were held in that search, so it can miss a state that is lower only once they have moved. For the states that count it found none more than 0.03 eV lower.", "With r²SCAN, VASP also relaxed the states that are stable or nearly so in a larger supercell, of 140 atoms whose images lie 12.4 Å apart, and corrected them likewise. That changed their energies by −0.10 eV at +1. HSE06 wasn't run in that cell, and its energies at those charges are given the same changes. Any other charge takes the change of the nearest one that was repeated.", "As the Fermi level rises through the gap, the defect's charge goes from +1 to 0. (+1/0) is shallow: no deeper state of its electron was found, and a hydrogen-like model with a calculated band mass of 0.2 free-electron masses binds it by roughly 0.034 eV. No negative state was found to be stable in the gap.", "Counting from the valence-band top, the study from r²SCAN's energies, in the same gap, has (+1/0) shallow, about 0.034 eV from the conduction-band bottom by a hydrogen-like model.", "At a charge of +1, it has 6 O at 2.14 to 2.36 Å and 3 Zn at 2.32 Å.", "In HSE06 some of the charge is in a band at a charge of 0, so that state is left out.", "The defect's own relaxation in HSE06 gained 0.01 eV at +1.", "These further numbers aren't settled. A state at a charge of 0 isn't counted, since some of the charge is in a band. If it is counted, then by HSE06's own states, at +1 and 0, (+1/0) lies 0.48 eV inside the conduction band. The energy of so spread an electron depends on the cell. At its one k-point, the perfect crystal's lowest empty level lies 0.87 eV above the conduction-band bottom, and the electron gains up to 0.15 eV by exchange with itself.", "A shallow level's depth isn't the hybrid's own, since the model takes the mass and permittivity that the study in r²SCAN used. HSE06 often makes so wide a gap too narrow, by a few tenths of an eV or, in the widest, by over 2 eV, so levels may lie further from one edge or both than is given, and one just inside the true gap may be missed."], "on DD-RSH-CAM": ["Our DFT code then relaxed the perfect cell and two of the defect's structures in DD-RSH-CAM, on the same lattice. The perfect cell's atoms hardly moved. The valence-band top and the gap of 3.94 eV are DD-RSH-CAM's by our DFT code for the crystal's own cell, whose atoms were relaxed likewise, but on a k-mesh and with its symmetry kept. That hardly changed the gap. DD-RSH-CAM's share of exact exchange falls from 100% at short range to 23% at long range, which is the inverse of the crystal's electronic permittivity, and is half way between at 0.3 Å.", "At each structure's end our DFT code searched for a lower electronic state, with the net spin free. The atoms were held in that search, so it can miss a state that is lower only once they have moved. For the states that count it found none more than 0.03 eV lower.", "With r²SCAN, VASP also relaxed the states that are stable or nearly so in a larger supercell, of 140 atoms whose images lie 12.4 Å apart, and corrected them likewise. That changed their energies by −0.10 eV at +1. DD-RSH-CAM wasn't run in that cell, and its energies at those charges are given the same changes. Any other charge takes the change of the nearest one that was repeated.", "As the Fermi level rises through the gap, the defect's charge goes from +1 to 0. (+1/0) is shallow: no deeper state of its electron was found, and a hydrogen-like model with a calculated band mass of 0.2 free-electron masses binds it by roughly 0.034 eV. No negative state was found to be stable in the gap.", "Counting from the valence-band top, the study from r²SCAN's energies, in HSE06's gap of 2.5 eV, has (+1/0) shallow, about 0.034 eV from the conduction-band bottom by a hydrogen-like model.", "At a charge of +1, it has 6 O at 2.13 to 2.36 Å and 3 Zn at 2.32 Å.", "In DD-RSH-CAM some of the charge is in a band at a charge of 0, so that state is left out.", "The defect's own relaxation in DD-RSH-CAM gained 0.04 eV at +1.", "These further numbers aren't settled. A state at a charge of 0 isn't counted, since some of the charge is in a band. If it is counted, then by DD-RSH-CAM's own states, at +1 and 0, (+1/0) lies 0.20 eV inside the conduction band. The energy of so spread an electron depends on the cell. At its one k-point, the perfect crystal's lowest empty level lies 0.88 eV above the conduction-band bottom, and the electron gains up to 0.43 eV by exchange with itself.", "A shallow level's depth isn't the hybrid's own, since the model takes the mass and permittivity that the study in r²SCAN used. In our tests on oxides of Zn, Cd or main-group metals, DD-RSH-CAM's gap was usually wider than the measured one, in nine of them by 0.7 eV on average. So this gap may be too wide, and levels may lie nearer one edge or both than is given."]}, "run_times": ["HSE06 single point, with a search for lower states, in our DFT code (72 atoms): 14 s on one H200.", "HSE06 relaxation, with a search for lower states, in our DFT code (72 atoms): 10 s on one H200.", "HSE06 band edges of the host in our DFT code (4 atoms): 7 s on 16 vCPUs (AMD EPYC).", "HSE06 relaxation of the host's own cell in our DFT code (4 atoms): 24 s on 8 vCPUs (Intel Xeon).", "HSE06 band edges of the host in our DFT code (4 atoms): 31 s on 8 vCPUs (Intel Xeon).", "HSE06 relaxation, with a search for lower states, in our DFT code, 2 runs (73 atoms): 19 to 22 s each on one H100.", "DD-RSH-CAM single point, with a search for lower states, in our DFT code (72 atoms): 22 s on one H200.", "DD-RSH-CAM relaxation, with a search for lower states, in our DFT code (72 atoms): 16 s on one H200.", "DD-RSH-CAM band edges of the host in our DFT code (4 atoms): 9 s on 16 vCPUs (AMD EPYC).", "DD-RSH-CAM relaxation of the host's own cell in our DFT code (4 atoms): 46 s on 8 vCPUs (Intel Xeon).", "DD-RSH-CAM band edges of the host in our DFT code (4 atoms): 44 s on 8 vCPUs (Intel Xeon).", "DD-RSH-CAM relaxation, with a search for lower states, in our DFT code, 2 runs (73 atoms): 25 to 35 s each on one H100.", "HSE06 single point of a reference in our DFT code (1 atoms): 18 s on 8 vCPUs (AMD EPYC).", "r²SCAN single point, with a search for lower states, in our DFT code, 2 runs (72 to 73 atoms): 31 to 62 s each on 8 vCPUs (AMD EPYC).", "r²SCAN single point of a reference in our DFT code (1 atoms): 4 s on 8 vCPUs (AMD EPYC)."]}